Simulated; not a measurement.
{"material": "amorphous C₅₅H₃₉Si₆ at 1.590 g/cm³", "family": "covalent amorphous films", "design": {"base": "C", "second": "H", "second_percent": 39, "third": "Si", "third_percent": 6, "fourth": null, "fourth_percent": 0, "packing": 65}, "nominal_atomic_percent": {"C": 55.0, "H": 39.0, "Si": 6.0}, "method": "One cell of this glass, which learned potentials quenched from the melt and DFT then relaxed. One cell's values scatter about the glass's. Springs hindered gas molecules from forming while it was hot, and where there is Si they also hinder any O from bonding to C or H. The density is an input. So fast a quench leaves far more dangling bonds than a real film has, and the composition may really crystallise or unmix. VASP then calculated the cells in r²SCAN+rVV10 at one k-point, without spin. A cell counts as relaxed if no force is over 0.15 eV/Å. A learned potential proposes how the ions follow a strain or a field, and directions in which it slides are pinned. That can leave one cell's modulus a fifth too high. The moduli are Voigt's averages, an upper bound. Neighbours are counted within 0.4 Å of the sum of their covalent radii but not across four-membered rings, and their means are over the atoms other than hydrogen. The mean bond length averages each kind of bond's median, and leaves out bonds to hydrogen. The formation energy is from the elements' crystals and molecules, whose runs had their own cutoff and k-meshes, with no correction. The electrons' responses are plain r²SCAN's. The spectrum is of independent electrons on a finer mesh, with the empty bands raised by HSE06's shift. The index is at 633 nm, from ε∞ in a finite field, with that spectrum's dispersion. A defect's absorption can pull a cell's index below √ε∞.", "check_against_measurements": {"summary": "Against measurements on deposited films, at their measured densities, this method's mean error, and its root-mean-square error in a change, were: Young's modulus 15% high and 31% (9 cases, and 4 with no value); index 31% high and 76% (10 cases, and 7 with no value); dielectric constant κ 4% low and 23% (13 cases, and 1 with no value). Over amorphous materials of all sorts, they were 1% high and 2% for 50 bond lengths, and 1% high and 13% for 53 coordination numbers. The index did no better than predicting no change. No formation energy or thermal conductivity was compared.", "properties": {"Young's modulus": {"bar": "missed, with an error in a change of 31%, against a bar of 22% and 143% for predicting no change", "least_change_taken_as_resolved": "37%"}, "dielectric constant κ": {"bar": "missed, with an error in a change of 23%, against a bar of 15% and 40% for predicting no change", "least_change_taken_as_resolved": "27%"}, "mean bond length": {"bar": "missed, with an error in a change of 2.7% among films, against a bar of 2% and 22% for predicting no change", "least_change_taken_as_resolved": "4%"}, "mean coordination number": {"bar": "missed, with an error in a change of 13% (15% among films), against a bar of 10% and 69% for predicting no change", "least_change_taken_as_resolved": "17%"}}, "failed": {"refractive index": "an error in a change of 76%, against a bar of 3.5% and 18% for predicting no change"}}, "atoms_in_the_cell": {"C": 76, "H": 54, "Si": 8}, "density_g_per_cm3": 1.59, "mean_coordination": 3.238, "mean_bond_length_angstrom": 1.536, "formation_energy_ev_per_atom": 0.153, "pressure_gpa": 1.91, "hse06_gap_between_levels_at_gamma_ev": 0.556, "failures": ["It gave no elastic constants. They came out unstable, which this method's noise can cause.", "It gave no response to a field. Its ε∞ was very uneven or far too large, as a level in the gap can make it, and is left out."], "structure_from_the_learned_potential": {"cubic_cell_side_angstrom": 10.757, "positions_angstrom": {"C": [[9.336, 6.366, 6.817], [3.022, 9.891, 10.421], [9.078, 2.846, 10.625], [7.727, 3.096, 10.329], [9.828, 4.906, 2.504], [4.27, 9.197, 10.317], [8.872, 1.768, 5.128], [10.66, 10.322, 6.617], [9.71, 5.092, 9.864], [6.595, 2.129, 10.583], [10.2, 7.171, 1.811], [0.398, 5.201, 5.752], [10.653, 0.681, 3.779], [1.642, 4.49, 10.062], [6.137, 8.618, 2.761], [1.095, 2.152, 0.033], [1.75, 8.207, 9.011], [5.409, 10.145, 6.812], [7.865, 6.28, 1.809], [1.76, 8.071, 2.16], [2.309, 6.449, 7.579], [2.521, 1.314, 6.005], [5.801, 3.024, 6.572], [1.854, 9.289, 9.964], [1.131, 7.22, 6.929], [2.686, 5.471, 2.051], [8.703, 7.834, 4.136], [6.903, 2.359, 6.132], [5.591, 0.132, 5.711], [10.691, 6.081, 9.653], [3.561, 6.514, 1.961], [7.426, 4.321, 9.769], [8.479, 5.346, 6.414], [0.655, 10.038, 10.116], [6.8, 0.978, 5.664], [3.112, 7.847, 2.205], [10.114, 1.878, 4.477], [9.328, 6.104, 1.971], [10.086, 3.8, 10.294], [0.059, 1.302, 0.457], [4.524, 7.915, 9.992], [2.303, 6.811, 9.087], [5.864, 2.403, 1.136], [0.966, 3.518, 3.428], [8.987, 9.127, 4.435], [6.465, 7.422, 6.906], [8.349, 5.327, 9.611], [2.982, 1.217, 4.756], [4.433, 5.636, 9.571], [2.461, 1.724, 0.045], [7.961, 0.611, 5.036], [7.621, 8.07, 7.547], [0.42, 4.702, 2.669], [10.347, 4.099, 5.435], [6.405, 10.221, 7.909], [0.288, 9.667, 7.745], [10.689, 10.273, 9.005], [10.754, 6.242, 6.566], [5.274, 3.572, 1.38], [5.599, 4.45, 6.856], [3.722, 6.769, 9.608], [1.008, 8.405, 7.883], [8.87, 7.592, 7.442], [10.747, 3.125, 4.504], [8.258, 2.796, 5.817], [9.086, 3.967, 6.242], [0.714, 3.494, 10.403], [3.17, 0.531, 0.025], [0.398, 10.65, 0.696], [6.094, 6.022, 4.362], [1.316, 5.704, 2.243], [8.086, 10.212, 4.208], [1.285, 5.793, 9.699], [7.379, 9.347, 8.209], [9.496, 1.637, 0.419], [0.82, 7.015, 2.033]], "H": [[4.56, 4.686, 6.608], [7.642, 6.91, 0.947], [4.549, 9.484, 6.913], [1.41, 5.215, 5.367], [2.961, 0.766, 6.832], [7.365, 5.321, 1.672], [6.94, 1.096, 10.555], [1.28, 10.553, 1.316], [6.415, 0.406, 8.447], [9.123, 4.143, 2.814], [4.844, 3.764, 2.357], [5.15, 9.781, 10.554], [1.378, 9.062, 2.331], [0.887, 0.856, 3.369], [8.203, 9.915, 1.532], [9.425, 3.723, 7.272], [9.486, 7.109, 4.326], [5.983, 5.056, 3.858], [4.313, 7.304, 6.04], [10.004, 0.44, 2.932], [9.892, 0.249, 9.011], [4.223, 0.736, 0.181], [3.029, 4.449, 1.983], [6.684, 2.284, 3.535], [3.231, 6.832, 7.159], [5.648, 4.615, 7.931], [5.881, 2.238, 9.758], [4.067, 4.692, 9.207], [5.619, 7.429, 7.597], [8.767, 0.903, 0.73], [3.263, 5.892, 4.574], [4.911, 2.405, 6.649], [10.354, 7.079, 9.428], [1.942, 3.799, 3.832], [9.63, 8.206, 7.881], [0.979, 8.945, 4.488], [6.412, 4.47, 9.472], [8.039, 6.297, 9.255], [6.161, 8.098, 6.1], [1.688, 1.964, 6.251], [5.45, 5.702, 9.912], [2.491, 1.811, 3.998], [1.482, 7.599, 5.96], [10.333, 10.129, 1.186], [9.807, 8.135, 1.518], [10.147, 0.5, 6.828], [3.156, 2.553, 0.095], [2.678, 4.225, 10.124], [1.14, 2.686, 2.742], [2.272, 5.376, 7.421], [5.209, 4.383, 0.666], [8.106, 9.648, 8.958], [5.578, 7.666, 10.05], [4.618, 6.333, 1.806]], "Si": [[5.985, 1.315, 2.667], [6.714, 5.757, 6.107], [10.654, 9.866, 4.862], [4.447, 0.227, 4.184], [4.408, 8.748, 3.261], [4.401, 6.839, 4.652], [7.135, 7.206, 3.308], [7.153, 10.084, 2.591]]}}, "structure_relaxed_by_dft": {"cubic_cell_side_angstrom": 10.757, "positions_angstrom": {"C": [[9.329, 6.355, 6.869], [3.014, 9.904, 10.436], [9.054, 2.835, 10.56], [7.699, 3.086, 10.277], [9.867, 4.92, 2.515], [4.262, 9.204, 10.353], [8.844, 1.761, 5.087], [10.662, 10.33, 6.561], [9.681, 5.091, 9.816], [6.563, 2.118, 10.547], [10.264, 7.184, 1.809], [0.385, 5.196, 5.746], [10.626, 0.688, 3.716], [1.629, 4.515, 10.101], [6.216, 8.643, 2.838], [1.082, 2.162, 0.044], [1.74, 8.224, 9.006], [5.403, 10.128, 6.828], [7.904, 6.322, 1.865], [1.846, 8.065, 2.091], [2.301, 6.445, 7.592], [2.556, 1.343, 5.926], [5.769, 2.988, 6.527], [1.845, 9.304, 9.958], [1.128, 7.214, 6.928], [2.753, 5.454, 2.106], [8.725, 7.788, 4.252], [6.892, 2.343, 6.117], [5.58, 0.11, 5.712], [10.664, 6.081, 9.595], [3.638, 6.483, 1.968], [7.388, 4.327, 9.762], [8.459, 5.317, 6.503], [0.649, 10.066, 10.073], [6.794, 0.941, 5.662], [3.2, 7.831, 2.175], [10.105, 1.88, 4.442], [9.377, 6.131, 1.992], [10.065, 3.795, 10.24], [0.032, 1.299, 0.433], [4.514, 7.918, 10.029], [2.288, 6.823, 9.098], [5.849, 2.398, 1.116], [0.997, 3.504, 3.433], [8.925, 9.108, 4.439], [6.457, 7.403, 7.027], [8.309, 5.34, 9.596], [2.999, 1.203, 4.669], [4.415, 5.642, 9.561], [2.448, 1.736, 0.098], [7.936, 0.6, 5.007], [7.628, 8.07, 7.625], [0.461, 4.707, 2.684], [10.353, 4.092, 5.432], [6.395, 10.22, 7.931], [0.295, 9.684, 7.703], [10.68, 10.297, 8.956], [10.741, 6.229, 6.605], [5.274, 3.577, 1.364], [5.554, 4.399, 6.89], [3.708, 6.781, 9.616], [1.012, 8.42, 7.862], [8.879, 7.588, 7.486], [10.756, 3.108, 4.489], [8.234, 2.796, 5.783], [9.067, 3.961, 6.213], [0.697, 3.504, 10.402], [3.161, 0.538, 0.072], [0.372, 10.653, 0.666], [6.069, 6.047, 4.456], [1.371, 5.701, 2.272], [8.079, 10.191, 4.134], [1.267, 5.804, 9.701], [7.382, 9.358, 8.256], [9.467, 1.627, 0.371], [0.89, 7.009, 2.003]], "H": [[4.505, 4.662, 6.7], [7.665, 6.985, 1.027], [4.543, 9.466, 6.934], [1.375, 5.264, 5.303], [3.028, 0.83, 6.763], [7.395, 5.367, 1.691], [6.908, 1.08, 10.517], [1.256, 10.555, 1.292], [6.405, 0.423, 8.444], [9.151, 4.154, 2.809], [4.86, 3.788, 2.346], [5.144, 9.784, 10.622], [1.465, 9.067, 2.225], [0.846, 0.865, 3.275], [8.229, 9.869, 1.371], [9.426, 3.644, 7.229], [9.581, 7.122, 4.317], [5.897, 5.101, 3.923], [4.3, 7.42, 6.123], [9.935, 0.443, 2.897], [9.88, 0.275, 8.948], [4.214, 0.739, 0.271], [3.084, 4.423, 2.073], [6.799, 2.249, 3.488], [3.238, 6.805, 7.177], [5.663, 4.485, 7.974], [5.836, 2.226, 9.729], [4.051, 4.696, 9.193], [5.613, 7.437, 7.722], [8.735, 0.889, 0.672], [3.257, 5.968, 4.669], [4.881, 2.357, 6.565], [10.33, 7.087, 9.388], [1.967, 3.774, 3.868], [9.655, 8.195, 7.906], [0.927, 8.926, 4.384], [6.364, 4.49, 9.506], [7.989, 6.325, 9.282], [6.154, 8.072, 6.209], [1.702, 1.971, 6.173], [5.434, 5.706, 9.901], [2.486, 1.746, 3.885], [1.476, 7.566, 5.943], [10.304, 10.111, 1.136], [9.875, 8.165, 1.553], [10.118, 0.498, 6.765], [3.147, 2.569, 0.192], [2.67, 4.279, 10.234], [1.172, 2.679, 2.737], [2.247, 5.365, 7.443], [5.213, 4.39, 0.646], [8.103, 9.685, 9.005], [5.567, 7.652, 10.117], [4.697, 6.284, 1.819]], "Si": [[6.032, 1.307, 2.635], [6.683, 5.738, 6.204], [10.644, 9.887, 4.81], [4.478, 0.213, 4.156], [4.441, 8.751, 3.276], [4.389, 6.928, 4.747], [7.156, 7.185, 3.412], [7.226, 10.087, 2.465]]}}, "run_times": ["melt and quenches on learned NEPs in LAMMPS, and an anneal on PET-MAD-S 1.6, 6 runs (138 to 140 atoms): 6,560 to 7,832 s each on 4 vCPUs (AMD EPYC).", "r²SCAN+rVV10 relaxation in VASP, 6 runs (138 to 140 atoms): 470 to 3,199 s each on 16 vCPUs (AMD EPYC, Intel Xeon).", "r²SCAN response to a field in VASP, with no result, 3 runs: 83 to 111 s each on 16 vCPUs (AMD EPYC).", "r²SCAN+rVV10 elastic constants in VASP, 5 runs (138 to 140 atoms): 638 to 1,659 s each on 16 vCPUs (AMD EPYC, Intel Xeon).", "HSE06 levels in VASP, 4 runs (138 to 139 atoms): 86 to 1,903 s each on 16 vCPUs (AMD EPYC, Intel Xeon).", "r²SCAN optical spectrum in VASP, 4 runs (138 to 139 atoms): 338 to 611 s each on 16 vCPUs (AMD EPYC, Intel Xeon).", "r²SCAN response to a field in VASP (138 atoms): 2,496 s on 16 vCPUs (AMD EPYC).", "a step, with no result: 9,269 s on 16 vCPUs (AMD EPYC).", "r²SCAN+rVV10 force constants in VASP (138 atoms): 681 s on 16 vCPUs (AMD EPYC).", "r²SCAN+rVV10 elastic constants in VASP, with no result: 698 s on 16 vCPUs (AMD EPYC)."]}